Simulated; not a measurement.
{"formula": "C7H12ClNO3S", "space_group": "P-1", "property": "electric field gradients and quadrupole couplings", "method": {"name": "r²SCAN+rVV10", "program": "dft", "known_error": "In our tests on 74 crystals, 83 quadrupole couplings of various elements lay typically 10% from the measured ones, and within 25% four times in five, though small ones can be far off."}, "notes": ["The gradients are for atoms at rest. Vzz is the tensor's principal value of largest size. A coupling is the size of eQVzz/h, for the isotope's tabulated quadrupole moment Q (Stone, IAEA, INDC(NDS)-0833, 2021). A site's number counts its element's sites in the structure's order.", "Our tests had no ²H, and no ¹⁴N in a molecule. Where water or a CH₃, NH₃ or NH₄ group turns, a measured coupling is an average, and can be far smaller.", "The remaining notes are on the crystal's structure and ground state.", "In a crystal of molecules, the gap in r²SCAN+rVV10 was typically 35 to 45% narrower than by G₀W₀ in our tests."], "caution": "Some of these results are doubtful; see the notes after them.", "structure": {"cell": {"a": 6.934, "b": 7.362, "c": 10.868, "alpha": 106.81, "beta": 97.16, "gamma": 109.05}, "sites": [["C", "2i", 0.1794, 0.3658, 0.3821], ["C", "2i", 0.1781, 0.4054, 0.1542], ["C", "2i", 0.2184, 0.3907, 0.6215], ["C", "2i", 0.2229, 0.4874, 0.3016], ["C", "2i", 0.2393, 0.4755, 0.5163], ["C", "2i", 0.2763, 0.4635, 0.8515], ["C", "2i", 0.3138, 0.6921, 0.3794], ["H", "2i", 0.0524, 0.0853, 0.4004], ["H", "2i", 0.0114, 0.3128, 0.1096], ["H", "2i", 0.0671, 0.9057, 0.7443], ["H", "2i", 0.1133, 0.3747, 0.8466], ["H", "2i", 0.1682, 0.0787, 0.2716], ["H", "2i", 0.2222, 0.5317, 0.1169], ["H", "2i", 0.2638, 0.3068, 0.1207], ["H", "2i", 0.2556, 0.9857, 0.9496], ["H", "2i", 0.3413, 0.6024, 0.9389], ["H", "2i", 0.3671, 0.3672, 0.8496], ["H", "2i", 0.3607, 0.8187, 0.3434], ["H", "2i", 0.4053, 1.0185, 0.8564], ["O", "2i", 0.1463, 0.206, 0.6009], ["O", "2i", 0.2655, 1.0133, 0.8674], ["O", "2i", 0.2873, 0.5353, 0.7411], ["N", "2i", 0.0786, 0.1459, 0.3271], ["S", "2i", 0.3477, 0.7347, 0.5449], ["Cl", "2i", 0.2758, 0.9222, 0.1322]], "relaxed_in": "r²SCAN+rVV10", "starting_structure": "a measured one from the Crystallography Open Database"}, "values": {"sites": {"C1": {"Vzz_1e21_V_per_m2": -2.55, "asymmetry": 0.39}, "C2": {"Vzz_1e21_V_per_m2": 1.3, "asymmetry": 0.27}, "C3": {"Vzz_1e21_V_per_m2": 2.93, "asymmetry": 0.92}, "C4": {"Vzz_1e21_V_per_m2": 2.16, "asymmetry": 0.28}, "C5": {"Vzz_1e21_V_per_m2": 1.57, "asymmetry": 0.6}, "C6": {"Vzz_1e21_V_per_m2": 5.36, "asymmetry": 0.05}, "C7": {"Vzz_1e21_V_per_m2": -2.42, "asymmetry": 0.12}, "H1": {"Vzz_1e21_V_per_m2": 2.93, "asymmetry": 0.04, "isotope": "2H", "quadrupole_coupling_size_MHz": 0.202, "highest_NQR_line_MHz": 0.154}, "H2": {"Vzz_1e21_V_per_m2": 2.77, "asymmetry": 0.02, "isotope": "2H", "quadrupole_coupling_size_MHz": 0.191, "highest_NQR_line_MHz": 0.144}, "H3": {"Vzz_1e21_V_per_m2": 1.67, "asymmetry": 0.04, "isotope": "2H", "quadrupole_coupling_size_MHz": 0.115, "highest_NQR_line_MHz": 0.088}, "H4": {"Vzz_1e21_V_per_m2": 2.67, "asymmetry": 0.1, "isotope": "2H", "quadrupole_coupling_size_MHz": 0.184, "highest_NQR_line_MHz": 0.143}, "H5": {"Vzz_1e21_V_per_m2": 2.2, "asymmetry": 0.06, "isotope": "2H", "quadrupole_coupling_size_MHz": 0.152, "highest_NQR_line_MHz": 0.116}, "H6": {"Vzz_1e21_V_per_m2": 2.76, "asymmetry": 0.04, "isotope": "2H", "quadrupole_coupling_size_MHz": 0.19, "highest_NQR_line_MHz": 0.145}, "H7": {"Vzz_1e21_V_per_m2": 2.73, "asymmetry": 0.03, "isotope": "2H", "quadrupole_coupling_size_MHz": 0.189, "highest_NQR_line_MHz": 0.143}, "H8": {"Vzz_1e21_V_per_m2": 3.61, "asymmetry": 0.12, "isotope": "2H", "quadrupole_coupling_size_MHz": 0.25, "highest_NQR_line_MHz": 0.195}, "H9": {"Vzz_1e21_V_per_m2": 2.74, "asymmetry": 0.1, "isotope": "2H", "quadrupole_coupling_size_MHz": 0.189, "highest_NQR_line_MHz": 0.147}, "H10": {"Vzz_1e21_V_per_m2": 2.74, "asymmetry": 0.1, "isotope": "2H", "quadrupole_coupling_size_MHz": 0.189, "highest_NQR_line_MHz": 0.146}, "H11": {"Vzz_1e21_V_per_m2": 2.84, "asymmetry": 0.08, "isotope": "2H", "quadrupole_coupling_size_MHz": 0.196, "highest_NQR_line_MHz": 0.151}, "H12": {"Vzz_1e21_V_per_m2": 3.5, "asymmetry": 0.13, "isotope": "2H", "quadrupole_coupling_size_MHz": 0.242, "highest_NQR_line_MHz": 0.189}, "O1": {"Vzz_1e21_V_per_m2": -13.7, "asymmetry": 0.27, "isotope": "17O", "quadrupole_coupling_size_MHz": 8.48, "highest_NQR_line_MHz": 2.51}, "O2": {"Vzz_1e21_V_per_m2": -13.8, "asymmetry": 0.74, "isotope": "17O", "quadrupole_coupling_size_MHz": 8.56, "highest_NQR_line_MHz": 2.36}, "O3": {"Vzz_1e21_V_per_m2": 15.3, "asymmetry": 0.36, "isotope": "17O", "quadrupole_coupling_size_MHz": 9.49, "highest_NQR_line_MHz": 2.78}, "N": {"Vzz_1e21_V_per_m2": 3.44, "asymmetry": 0.36, "isotope": "14N", "quadrupole_coupling_size_MHz": 1.7, "highest_NQR_line_MHz": 1.43}, "S": {"Vzz_1e21_V_per_m2": 16.5, "asymmetry": 0.52, "isotope": "33S", "quadrupole_coupling_size_MHz": 27.7, "highest_NQR_line_MHz": 14.4}, "Cl": {"Vzz_1e21_V_per_m2": 2.97, "asymmetry": 0.78, "Vzz_axis": "at 19° to the line to its nearest atom, an H", "isotope": "35Cl", "quadrupole_coupling_size_MHz": 5.87, "highest_NQR_line_MHz": 3.22}}}, "ground_state": {"method": "r²SCAN+rVV10", "program": "dft", "energy_above_hull_meV_per_atom": 161, "magnetic_order": "none"}, "notes_on_the_results": {"notes": ["By Löwdin's projections, Cl's p orbital along the axis of Vzz holds 1.83 electrons, and the two across it 1.91 each on average. These counts move charge from anions to cations, so they compare only between sites with like neighbours, and to about 0.03 electron. In our tests an imbalance of under 0.2 electron followed the gradient poorly.", "Where the asymmetry is near 1, Vzz's sign and axis say little.", "The remaining notes are on the crystal's structure and ground state.", "Its volume ends 7% smaller than in the measured structure from which it began. The calculation leaves out thermal and zero-point expansion."]}, "run_times": {"this_property": ["r²SCAN+rVV10 single point with electric field gradients (50 atoms, 90 k-points): 21 s on 16 vCPUs (AMD EPYC).", "r²SCAN+rVV10 single point (50 atoms, 90 k-points): 30 s on 16 vCPUs (AMD EPYC).", "Together these used 14 vCPU-minutes."]}}